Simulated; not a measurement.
{"formula": "Ba2Cu(PO4)2", "space_group": "C2/m", "property": "magnetic ordering temperature, exchange couplings and magnons", "method": {"name": "r²SCAN+U (U = 3 eV on Cu) fit to collinear orders' energies, with a classical Monte Carlo", "program": "The DFT code and UppASD 6.0.2", "known_error": "Our tests had too few crystals with such spins to give its error."}, "notes": ["The couplings are from the energies of collinear orders, with the relaxed crystal held. 10 runs were made, in cells of up to 26 atoms. The k-meshes have 24 to 36 points.", "They are fitted to E = −Σ J e·e over pairs of unit vectors, so a positive J favours parallel spins. There are 5 couplings, out to 8.6 Å, which take in those of longer bonds. They have as many terms as there are energies, so nothing tests the fit.", "Without a U, this fit gave KCuF₃ five times its measured temperature, so with spins on Cu its temperatures may be far too high.", "The Curie–Weiss temperature is much rougher than an ordering temperature, and can have the wrong sign where couplings compete.", "A coupling's neighbours are the number of such pairs that an atom of its first site has, on average.", "With the same couplings, quantum spins S would have mean-field and Curie–Weiss temperatures (S + 1)/S times as large as these classical ones.", "With a U the couplings and magnons may still be too strong. Classical spins order too low, which can hide that in the temperature.", "The remaining notes are on the crystal's structure and ground state.", "In our tests on ten oxides and oxychlorides of divalent Cu, the gap in r²SCAN with a U missed measured ones by 0.4 eV on average, and was from 1.0 too narrow to 0.4 too wide.", "r²SCAN+U can choose the wrong magnetic order, or give one to a crystal that really has none."], "caution": "Some of these results are doubtful; see the notes after them.", "values": {"neel_temperature_K": null, "mean_field_temperature_K": 39, "curie_weiss_temperature_K": -40, "model_keeps_the_order": true, "magnon_bandwidth_meV": 20, "fastest_magnon_speed_km_per_s": 16, "mean_spins_with_what_they_induce_μB": {"Cu": 1.0}, "chief_couplings": [{"pair": "Cu–Cu", "distance_Å": 5.15, "neighbours": 2, "spins": "opposed", "J_meV": -5.08}, {"pair": "Cu–Cu", "distance_Å": 6.62, "neighbours": 4, "spins": "half opposed", "J_meV": -0.03}, {"pair": "Cu–Cu", "distance_Å": 6.89, "neighbours": 2, "spins": "parallel", "J_meV": 0.0}, {"pair": "Cu–Cu", "distance_Å": 8.29, "neighbours": 4, "spins": "half opposed", "J_meV": 0.0}, {"pair": "Cu–Cu", "distance_Å": 8.6, "neighbours": 4, "spins": "opposed", "J_meV": 0.0}]}, "structure": {"cell": {"a": 12.198, "b": 5.147, "c": 6.893, "beta": 105.63}, "sites": [["Ba", "4i", 0.326, 0, 0.2856], ["Cu", "2a", 0, 0, 0], ["P", "4i", 0.3671, 0, 0.7987], ["O", "4i", 0.2454, 0, 0.6577], ["O", "4i", 0.4539, 0, 0.6771], ["O", "8j", 0.1217, 0.2563, 0.0623]], "relaxed_in": "r²SCAN+U (U = 3 eV on Cu)", "starting_structure": "a calculated one from the Open Quantum Materials Database"}, "ground_state": {"method": "r²SCAN+U", "program": "dft", "energy_above_hull_meV_per_atom": 0, "magnetic_order": "antiferromagnetic"}, "notes_on_the_results": {"notes": ["All of one atom's couplings add up to: Cu +10.2 meV. In such a sum each counts as positive where it favours this order. In the model, parallel spins lie 10 meV per spin above this order, with the structure held.", "In the model this order is stable against every small turn, so no spiral, canting or other order lies lower.", "In a classical Monte Carlo (UppASD) it orders at 1.9 K, against 39 K in mean field. Its couplings of over a twentieth of the strongest join the spins only into chains. The Monte Carlo's figure then rests on what little holds the order together, and on the shape of the sample that was simulated, so it isn't given as a value. Whether and where the real crystal orders would also depend on quantum fluctuations and on the anisotropy, which is left out.", "The magnons are from linear spin-wave theory without anisotropy. The long waves' speed in the slowest direction couldn't be settled.", "The remaining notes are on the crystal's structure and ground state.", "The crystal's relaxation began in space group P-1 with 13 atoms in the primitive cell, and ended within 0.03 Å of the higher symmetry of space group C2/m."]}, "run_times": {"this_property": ["r²SCAN+U single point, 10 runs (26 atoms, spin-polarised): from 10 s (24 k-points) to 17 s (36 k-points) on 16 vCPUs (AMD EPYC), summing to 2.1 min.", "UppASD, classical Heisenberg Monte Carlo temperature scan with the model's ground state and spin waves (2 spins and 16 couplings per cell, supercells of some thousands of spins): 34 s on 16 vCPUs (AMD EPYC).", "Together these used 43 vCPU-minutes."]}}